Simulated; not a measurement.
{"formula": "Mn2RhPt5", "space_group": "Pbam", "property": "magnetic ground state among collinear orders", "method": {"name": "r²SCAN", "program": "dft", "known_error": "On metals of V to Ni other than oxides and halides in our tests, it told rightly whether a magnet has a net moment or is an antiferromagnet in 82 of 96, made strong magnets' net moments 14% too large on average, and gave moments to 13 of 22 that have no magnetic order. Its competing phases and elements may have used any of our builds. Put on one zero, their energies agreed within 0.13 meV per atom in nine of ten, but about one magnetic run in fifty ended in another state."}, "notes": ["The moments are spins alone, and a site's is that within a sphere whose radius is about 0.4 of its atom's shortest bond.", "A label such as Pt1 counts that element's sites, in the structure's order.", "The values with spin–orbit coupling rest on a further run, with no atom moved and the spins started along c. All the others leave it out.", "The polarisation is averaged over about 0.1 eV.", "Moments that are too large can reverse the polarisation's sign, as they do in iron.", "In our tests r²SCAN made most magnetic metals' net moments too large, a few by over half. A weak moment can be several times too large, and even a large one may not be real."], "caution": "Some of these results are doubtful; see the notes after them.", "structure": {"cell": {"a": 5.506, "b": 11.014, "c": 3.888}, "sites": [["Mn", "4g", 0.2484, 0.1246, 0], ["Rh", "2b", 0, 0, 0.5], ["Pt", "2d", 0, 0.5, 0.5], ["Pt", "4g", 0.2485, 0.8771, 0], ["Pt", "4h", 0, 0.7516, 0.5]], "relaxed_in": "r²SCAN", "starting_structure": "a calculated one from the Alexandria database"}, "values": {"magnetic_order": "ferromagnetic", "kind_of_order_is_decided_in_this_method": false, "net_moment_μB_per_formula_unit": 8.72, "magnetisation_T": 0.86, "site_moments_μB": {"Mn": 4.02, "Rh": 0.13, "Pt1": 0.12, "Pt2": 0.12, "Pt3": 0.14}, "spin_polarisation_at_fermi_level_percent": 19, "with_spin_orbit": {"sizes_of_spin_moments_μB": {"Mn": 3.99, "Rh": 0.14}, "net_spin_moment_μB_per_formula_unit": 8.66}, "without_it_on_the_same_k_points": {"sizes_of_spin_moments_μB": {"Mn": 4.01, "Rh": 0.16}, "net_spin_moment_μB_per_formula_unit": 8.77}, "list_of_orders": [{"order": "parallel spins", "energy_meV_per_magnetic_atom": 0}, {"order": "spins opposed in 1/3 of the Mn–Mn pairs at 3.89 Å, none at 5.49 Å and 7/10 at 5.51 Å", "energy_meV_per_magnetic_atom": 5.4}, {"order": "spins opposed in 1/3 of the Mn–Mn pairs at 3.89 Å, none at 5.49 Å and 3/5 at 5.51 Å", "energy_meV_per_magnetic_atom": 11.3}, {"order": "spins opposed in 1/3 of the Mn–Mn pairs at 3.89 Å, half at 5.49 Å and half at 5.51 Å", "energy_meV_per_magnetic_atom": 16.0}, {"order": "spins opposed in all of the Mn–Mn pairs at 3.89 Å, none at 5.49 Å and none at 5.51 Å", "energy_meV_per_magnetic_atom": 183}]}, "ground_state": {"method": "r²SCAN", "program": "dft", "energy_above_hull_meV_per_atom": 10}, "notes_on_the_results": {"notes": ["By their coarse meshes of k-points, the list's energies can be several meV off.", "The magnetic order is undecided, since the lowest states are too close to rank with confidence. One of them has opposed spins and no net moment, and the values are for another.", "This is the lowest state found from 14 collinear starts. The list's distances and energies, per Mn, are from rougher runs with fewer k-points, on the structure relaxed from parallel spins. With the two compared states relaxed and with the full k-points, the best other state lies 0.6 meV per Mn higher. The best other state turns over less often than the simplest orders do, as with two layers up and two down, or unevenly, as with one spin in four. Against parallel spins, the lowest of the simplest lies at +12.8 meV per Mn with the full k-points. The list leaves out further states, from +18.0 up.", "By our own fit to the orders' energies, the couplings compete. So a non-collinear order, which this search leaves out, may be lower."]}}